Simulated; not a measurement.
{"formula": "La4InGe3", "space_group": "Pmm2", "property": "magnetic moments under pressure", "method": {"name": "r²SCAN, from cells of slightly less and more volume with the shape and atoms relaxed, at 0 K", "program": "dft", "known_error": "In our tests of r²SCAN on three strongly magnetic metals, the net moment's fall with pressure was within 12% of the measured one in two of them, but three times too small in YFe₂, and in 29 crystals whose d ln m/d ln V was 1 or more, another meta-GGA found no magnetic order in half, and typically differed by a factor of two in the rest."}, "notes": ["The remaining notes are on the crystal's structure and ground state.", "r²SCAN can give a metal moments that are too large, or that the real one lacks, and can choose the wrong order."], "values": {"log_moment_slope_with_log_volume": -0.07, "hydrostatic_bulk_modulus_GPa": 61.8}, "structure": {"cell": {"a": 4.233, "b": 4.622, "c": 11.661}, "sites": [["La", "1a", 0, 0, 0], ["La", "1b", 0, 0.5, 0.4874], ["La", "1c", 0.5, 0, 0.273], ["La", "1d", 0.5, 0.5, 0.7824], ["In", "1a", 0, 0, 0.7047], ["Ge", "1b", 0, 0.5, 0.2086], ["Ge", "1c", 0.5, 0, 0.5514], ["Ge", "1d", 0.5, 0.5, 0.0634]], "relaxed_in": "r²SCAN", "starting_structure": "a guess, made by putting other elements into a known structure and scaling its cell"}, "ground_state": {"method": "r²SCAN", "program": "dft", "energy_above_hull_meV_per_atom": 52, "magnetic_order": "ferrimagnetic", "kind_of_order_is_decided_in_this_method": false}, "notes_on_the_results": {"notes": ["With 2% less and more volume (steps of 0.02 in ln V), and the shape and atoms relaxed, in the same magnetic order, the pressure changes by +1.29 and −1.19 GPa, which is a bulk modulus of 61.8 GPa. Each 1% of volume changes a by 0.37%, b by 0.30% and c by 0.33%.", "The integral of the spin density's size, which is 0.25 μB per atom, changes by +0.12% when squeezed and by −0.15% when stretched, so d ln m/d ln V is −0.07."]}, "run_times": {"this_property": ["r²SCAN relaxation in a fixed cell, 6 runs (8 atoms, 384 k-points, spin-polarised): from 50 s to 3.4 min (both of those: 4 steps) on 16 vCPUs, summing to 8.9 min."]}}